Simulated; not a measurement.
{"formula": "Li2BaAs2", "space_group": "I4/mmm", "property": "refractive index and optical absorption", "method": {"name": "r²SCAN by independent particles, moved to HSE06's gap, without excitons, local fields, phonons or spin–orbit coupling", "program": "dft", "known_error": "In our tests on 54 crystals with direct gaps over 1.2 eV, it missed the refractive index measured below the gap by 3% on average, while Abbe numbers were about a quarter too high, and absorption near the edge was often only half the measured."}, "notes": ["Local fields, which are strong in a molecule or a molecular ion, would lower the index most along its bonds, and can halve the birefringence.", "Coordinates of k are in the reciprocal axes of the conventional cell."], "caution": "The crystal's structure or ground state is in some doubt; see the notes after the results.", "values": {"refractive_index_at_long_wavelengths": 3.11, "electronic_permittivity": 9.75, "refractive_index_at_589_nm": 3.4, "refractive_index_at_589_nm_by_polarisation": {"across c": 3.24, "along c": 3.71}, "birefringence_at_long_wavelengths": 0.541, "birefringence_at_589_nm": 0.476, "abbe_number": null, "onset_of_direct_absorption_at_1_per_μm_eV": 1.17, "onset_above_band_gap_eV": 0.56, "onset_of_direct_absorption_at_10_per_μm_eV": 1.86, "direct_absorption_at_589_nm_per_μm": 24, "efficiency_of_an_ideal_solar_cell_0.5_μm_thick_by_direct_absorption_percent": 12.7}, "structure": {"cell": {"a": 4.547, "c": 10.667}, "sites": [["Li", "4d", 0, 0.5, 0.25], ["Ba", "2a", 0, 0, 0], ["As", "4e", 0, 0, 0.3815]], "relaxed_in": "r²SCAN", "starting_structure": "a calculated one from the Open Quantum Materials Database"}, "ground_state": {"method": "r²SCAN", "program": "dft", "energy_above_hull_meV_per_atom": 0, "magnetic_order": "none"}, "notes_on_the_results": {"notes": ["Every transition is moved up by 0.23 eV, which makes the least direct gap 1.07 eV, as in HSE06. The band gap in HSE06 is 0.61 eV, and without phonons nothing is absorbed between the two.", "The transition across r²SCAN's least direct gap, at the zone-boundary point k = (0, 0, 1), is forbidden or nearly so: its Kane energy 2|p|²/m is under 0.01 eV. The first transition at that point whose mean Kane energy is 1 eV or more lies 0.16 eV higher.", "Some polarisation reaches 1 per μm at 1.16 eV, and at 1.32 eV all of them do, a spread of 0.16 eV. By axis, it is first reached at 1.16 eV across c and 1.32 eV along c.", "Up to 8 eV, the mean ε₂, smoothed by 0.1 eV, has peaks of 7.9 at 2.1 eV, 14 at 4.3 eV and 7.6 at 6.5 eV.", "Light of 589 nm lies above the direct gap, so the index there is the real part of a complex one, which we haven't tested and which can change fast with the wavelength. The mean index doesn't rise from 656 nm to 486, where it is 3.66 and 2.93, so it has no Abbe number.", "The mean indices, the absorption, its onsets and the efficiency are from n and k averaged over the three principal polarisations, whose permittivities are the eigenvalues of the complex tensor. The electronic permittivity is the mean of those eigenvalues in the static limit, and so needn't be the mean index squared. At 589 nm the three polarisations have indices of 3.24, 3.24 and 3.71, and coefficients 4πk/λ of 9.8, 9.8 and 53 per μm. Where the polarisations differ much, a real film or powder can be far from their mean, depending on its grains' size and orientation.", "Sunlight (AM1.5G) offers 61.8 mA/cm² above the band gap of 0.61 eV, of which a film 500 nm thick on a mirror, with no reflection at its front, absorbs 41.6 by direct transitions. With only the radiative loss of a perfect absorber with that gap, a film's efficiency would be 12.7%. With so indirect a gap a real film also absorbs with a phonon's help, as silicon does, and could be far more efficient.", "The onsets share the error of HSE06's gap. In our tests on 27 semiconductors to which it gave under 1 eV, HSE06 missed the measured gap by 0.2 eV on average.", "The remaining notes are on the crystal's structure and ground state.", "In r²SCAN, a gap as narrow as this crystal's is often half the real one, or less."]}, "run_times": {"this_property": ["HSE06 single point with band energies (5 atoms, 147 k-points, bands at 6 k-points): 14 s on 16 vCPUs (Intel Xeon).", "r²SCAN single point with independent-particle optics (5 atoms, 288 k-points, 144-point k-mesh for the optics, 50 bands, k·p interpolation between the k-points): 15 s on 4 vCPUs (Intel Xeon).", "r²SCAN single point with independent-particle optics (5 atoms, 288 k-points, 1 k-point for the optics, 13 empty bands): 6 s on 4 vCPUs (Intel Xeon).", "Together these used 5.1 vCPU-minutes."]}}